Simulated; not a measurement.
{"formula": "Sr6AlSb2", "space_group": "P-62m", "property": "Mössbauer parameters", "of": {"nucleus": "121Sb"}, "method": {"name": "r²SCAN+rVV10", "program": "dft", "known_error": "In our tests its isomer shifts missed 16 measured ones by 0.5 mm/s on average, and its quadrupole couplings missed 83 measured ones of various elements, three of them Sb's, by 10% in the median."}, "notes": ["The parameters are for atoms at rest. Velocities are for the γ ray of 37.13 keV. The coupling is eQVzz, for the ground level's tabulated quadrupole moment Q of −543 mb (Stone, IAEA, INDC(NDS)-0833, 2021).", "The hyperfine field rests on the calculated magnetic order, leaves out its orbital and dipolar parts, and isn't given as a value. At Sb in Pd₂MnSb it was 15% too large (Phys. Rev. C 13, OSTI 7362589).", "The isomer shift is against InSb, from the density at the nucleus by a straight line that is fitted to the measured shifts of 16 sites. In our tests that line put InSb itself at +0.47 mm/s, and not at zero. How well it ranks similar crystals hasn't been tested.", "Spin–orbit coupling is left out, which can move the gradients at and beside Sb. In our tests it moved some heavy elements' by next to nothing, and Bi's in Bi₂Se₃ by over half.", "The gradients are those of the magnetic state, whose order, uneven filling of the orbitals or slight distortion can give a site a gradient or an asymmetry that the structure's symmetry forbids."], "caution": "The crystal's structure or ground state is in some doubt; see the notes after the results.", "values": {"sites": {"Sb": {"isomer_shift_mm_per_s": 1.28, "quadrupole_coupling_mm_per_s": -2.23, "Vzz_1e21_V_per_m2": 5.08, "asymmetry": 0, "Vzz_axis": "along c", "contact_hyperfine_field_T": null}}}, "structure": {"cell": {"a": 8.71, "c": 5.119}, "sites": [["Sr", "3f", 0.4125, 0, 0], ["Sr", "3g", 0.7463, 0, 0.5], ["Al", "1a", 0, 0, 0], ["Sb", "2d", "1/3", "2/3", 0.5]], "relaxed_in": "r²SCAN+rVV10", "starting_structure": "a calculated one from the Alexandria database"}, "ground_state": {"method": "r²SCAN+rVV10", "program": "dft", "energy_above_hull_meV_per_atom": 42, "magnetic_order": "ferromagnetic", "kind_of_order_is_decided_in_this_method": false}, "notes_on_the_results": {"notes": ["At Sb the calculation gives a contact hyperfine field of +3.4 T, counted as positive along the crystal's net spin moment.", "By Löwdin's projections, Sb's valence shell holds 1.48 s and 4.01 p electrons, of which the p orbital along the axis of Vzz holds 1.32 electrons, and the two across it 1.34 each on average. These counts move charge from anions to cations, so they compare only between sites with like neighbours, and to about 0.03 electron. In our tests an imbalance of under 0.2 electron followed the gradient poorly. In a few test crystals an s electron was worth about −19 mm/s of shift, and a p electron +1.", "The remaining notes are on the crystal's structure and ground state.", "The magnetic order is undecided, since a rougher run with opposed spins, which are slight within the atomic spheres, ended near or below parallel spins and wasn't followed up. DFT often gives a metal weak moments that the real one lacks, so this one's may not be real."]}, "run_times": {"this_property": ["r²SCAN+rVV10 single point with electric field gradients, 2 runs (9 atoms, spin-polarised): 66 s (832 k-points) and 89 s (1,600 k-points) on 16 vCPUs (AMD EPYC).", "r²SCAN+rVV10 single point (9 atoms, 360 k-points, spin-polarised): 49 s on 16 vCPUs (AMD EPYC).", "Together these used 54 vCPU-minutes."]}}